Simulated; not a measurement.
{"formula": "Si", "space_group": "Fd-3m", "property": "sound speeds, the Debye temperature, and rough estimates of the thermal conductivity", "method": {"name": "Christoffel's equation for sound, starting from the crystal as relaxed in revPBE+D3", "program": "dft", "run_in": "revPBE+D3", "by_quantity": ["Debye temperature, longitudinal speed of sound, transverse speed of sound: revPBE+D3, from the elastic constants"], "in_general": "The elastic constants, from strained cells in the ground state's own method, give the speeds and the Debye temperature. Cahill's model gives the conductivity of a glass, and Slack's formula a rough one for the crystal, with no scattering calculated and the anharmonicity guessed from Poisson's ratio. In our test on 51 measured crystals, with r²SCAN's elastic constants, Slack's was typically off by a factor of 2.6, either way. The ground state's own program gives the stresses. Our own scripts fit the elastic constants to them, and apply the published formulas."}, "caution": "Some of these results are doubtful; see the notes after them.", "structure": {"origin_choice": 2, "cell": {"a": 5.394}, "sites": [["Si", "8a", 0.125, 0.125, 0.125]], "relaxed_in": "revPBE+D3", "starting_structure": "a measured one from the Crystallography Open Database"}, "values": {"longitudinal_sound_speed_of_a_polycrystal_in_km/s": 8.69, "shear_sound_speed_of_a_polycrystal_in_km/s": 5.2, "Debye_mean_of_the_sound_speeds_in_km/s": 5.72, "highest_sound_speed_in_any_direction_in_km/s": 9.12, "lowest_sound_speed_in_any_direction_in_km/s": 4.49, "acoustic_impedance_of_a_polycrystal_in_MRayl": 20.7, "Debye_temperature_from_the_elastic_constants_in_K": 631, "least_lattice_thermal_conductivity_at_300_K_by_Cahill's_model_in_W/(m_K)": 1.14, "lattice_thermal_conductivity_at_300_K_by_Slack's_formula_in_W/(m_K)": 69.1}, "notes_on_the_results": {"notes": ["Sound, from the elastic constants by the DFT code's revPBE+D3: in a polycrystal 8.69 km/s lengthwise and 5.20 in shear, from a bulk modulus of 93.9 GPa, a shear modulus of 64.1 GPa and a density of 2.38 g/cm³. Its acoustic impedance is 20.7 MRayl.", "The three waves' speeds in km/s are 8.15, 5.73 and 5.73 along a. Over all directions they range from 4.49 to 9.12.", "Debye temperature: 631 K, from a mean speed of 5.72 km/s, which is over the single crystal's directions and weights the slowest waves most.", "Cahill's model gives 1.14 W/(m K) at 300 K for the conductivity that its lattice would have as a glass, which is roughly the least that it could have.", "Slack's formula gives 69 W/(m K) at 300 K, for 2 atoms in the primitive cell and a Grüneisen parameter of 1.37, which is only guessed from Poisson's ratio, 0.22. No scattering of phonons was calculated."], "on_the_method": {"caveats": ["D3's coefficients change steeply with this crystal's size, which may have given it a false cell, energy, modulus or magnetic order."]}}, "run_times": {"this_calculation": ["revPBE+D3 relaxation in a fixed cell for the elastic constants, 2 runs (2 atoms, 11×11×11 k-mesh, 3 steps): 3 s each on 4 vCPUs (Intel Xeon)."]}}